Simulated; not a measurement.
{"formula": "ZnBeS2", "space_group": "Pna2_1", "property": "piezoelectric response", "method": {"name": "r²SCAN, from the Berry phases and stresses of strained cells, the Born charges and the vibrations at Γ, at 0 K", "program": "dft", "known_error": "In our tests of r²SCAN on three crystals like wurtzite, d₃₃ was 2 to 20% from the measured one, and a soft crystal's coefficients, or those whose electrons' and atoms' parts largely cancel, can be much further off."}, "notes": ["The coefficients are the independent ones of one domain, in Voigt's notation, with x along a and y in the plane of a and b. e is for a held strain, and d for a free crystal.", "The remaining notes are on the crystal's structure and ground state.", "The gap in r²SCAN is typically 20 to 30% too narrow, by our tests."], "caution": "Some of these results are doubtful; see the notes after them.", "structure": {"cell": {"a": 6.238, "b": 7.251, "c": 5.95}, "sites": [["Zn", "4a", 0.0877, 0.1239, 0], ["Be", "4a", 0.077, 0.6255, 0.0015], ["S", "4a", 0.0669, 0.6096, 0.6447], ["S", "4a", 0.0988, 0.1404, 0.6093]], "relaxed_in": "r²SCAN", "starting_structure": "a calculated one from the Alexandria database"}, "values": {"largest_longitudinal_e_C_per_m2": 0.06, "largest_longitudinal_d_pC_per_N": 0.5, "largest_shear_d_pC_per_N": 1.1, "size_of_hydrostatic_d_pC_per_N": 0.5, "largest_longitudinal_g_mV_m_per_N": 7.7, "largest_thickness_coupling_k2_percent": 0.0, "largest_shear_thickness_coupling_k2_percent": 0.1, "largest_clamped_film_e31f_C_per_m2": 0.06, "largest_harvesting_figure_GPa": 0.1, "e_C_per_m2": {"e15": 0.05, "e24": 0.03, "e31": 0.06, "e32": 0.07, "e33": 0.01}, "d_pC_per_N": {"d15": 1.1, "d24": 0.8, "d31": 0.3, "d32": 0.3, "d33": -0.1}, "elastic_constants_GPa": {"C11": 154, "C12": 59.2, "C13": 41.5, "C22": 158, "C23": 43.8, "C33": 186, "C44": 42.4, "C55": 41.1, "C66": 49.7}}, "ground_state": {"method": "r²SCAN", "program": "dft", "energy_above_hull_meV_per_atom": 14, "magnetic_order": "none"}, "notes_on_the_results": {"notes": ["The longitudinal e is largest in size along (x, y, z) = (0.80, 0.00, 0.60), at +0.06 C/m². Of that, −0.25 comes from the electrons with the atoms held, and +0.31 from the atoms' shifts.", "A plate's most nearly longitudinal thickness vibration has a coupling k² of under 0.1%, however the plate is cut. A shear thickness vibration's k² is up to 0.1%, with the normal along a. Its motion is along (x, y, z) = (0.00, 0.00, 1.00), with an e of 0.05 C/m² in size and a stiffness at zero field of 41.1 GPa. The static permittivity along that normal is 7.8.", "In a film that its substrate holds in the plane, the transverse coefficient e₃₁,f, which is the charge on its faces for a stretch in the plane, is up to 0.06 C/m² in size, with the film's normal along c. With that normal, e₃₁,f is +0.06 C/m² for any stretch in the plane. Of the +0.06, −0.53 comes from the electrons with the atoms held, and +0.59 from the atoms' shifts. The harvesting figure e₃₁,f²/ε is up to 0.1 GPa, with the normal along c, where the film's relative permittivity is 8.3.", "In size, the largest longitudinal d is 0.5 pC/N, along (x, y, z) = (0.83, 0.00, 0.56). The largest voltage coefficient g of a plate with electrodes on its faces, which is d over the free crystal's permittivity, both along its normal, is 7.7 mV m/N, along (x, y, z) = (0.83, 0.00, 0.56). The largest shear coefficient of any cut is 1.1 pC/N in size, with the field along a, and the shear in a plane that contains the field. The hydrostatic coefficient, which is the polarisation that an equal pressure on all sides gives, is 0.5 pC/N in size. For a field along the polar axis, in whichever sense gives the larger result, the least of the three principal strain coefficients is −0.1 pC/N. That is no further from zero than its error of 0.8 pC/N, so its sign isn't settled.", "No total e here reaches 0.1 C/m², and two programs' values can differ by 0.02 C/m², so e and the figures that follow from it are rough."]}, "run_times": {"this_property": ["r²SCAN DFPT Γ-point phonons, permittivity and Born charges with their ground state (16 atoms, 36 k-points, further k-points of its own for the field's response): 41 s on 16 vCPUs (AMD EPYC).", "r²SCAN single point with Berry-phase polarisation, 7 runs (16 atoms, 80 k-points): 46 to 57 s each on 4 vCPUs (AMD EPYC), summing to 6.2 min.", "Together these used 36 vCPU-minutes."]}}